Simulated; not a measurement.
{"formula": "Cu2FeF9", "space_group": "P-3m1", "property": "band gap and magnetic moments under pressure", "method": {"name": "r²SCAN+U (U = 2.5 eV on Fe), from cells of slightly less and more volume with the shape and atoms relaxed, at 0 K", "program": "dft", "known_error": "In our tests of r²SCAN on nine mostly stiff crystals without moments, the gap's dE/d ln V was on average 1.0 eV from the measured one and its dE/dP 7 meV per GPa, though a soft crystal's error per GPa can be many times that, and those tests say nothing of a magnet's slopes."}, "notes": ["The remaining notes are on the crystal's structure and ground state.", "r²SCAN+U can choose the wrong magnetic order, or give one to a crystal that really has none."], "caution": "The crystal's structure or ground state is in some doubt; see the notes after the results.", "values": {"gap_slope_with_pressure_meV_per_GPa": 19.4, "gap_slope_with_log_volume_eV": -2.25, "least_direct_gap_slope_with_log_volume_eV": -2.26, "log_moment_slope_with_log_volume": 0.09, "hydrostatic_bulk_modulus_GPa": 116}, "structure": {"cell": {"a": 5.324, "c": 6.519}, "sites": [["Cu", "2d", "1/3", "2/3", 0.3369], ["Fe", "1a", 0, 0, 0], ["F", "3f", 0.5, 0, 0.5], ["F", "6i", 0.1681, 0.8319, 0.1685]], "relaxed_in": "r²SCAN+U (U = 2.5 eV on Fe)", "starting_structure": "a calculated one, made by putting other elements into a structure from the Materials Project or the Crystallography Open Database and relaxing it with the learned potential PET-OMat"}, "ground_state": {"method": "r²SCAN+U", "program": "dft", "energy_above_hull_meV_per_atom": 26, "band_gap_eV": 1.57, "magnetic_order": "antiferromagnetic"}, "notes_on_the_results": {"notes": ["With 2% less and more volume (steps of 0.02 in ln V), and the shape and atoms relaxed, in the same magnetic order, the pressure changes by +2.42 and −2.21 GPa, which is a bulk modulus of 116 GPa. Each 1% of volume changes a by 0.33% and c by 0.33%.", "The r²SCAN+U gap changes by +43 meV when squeezed and by −47 meV when stretched, so dE/d ln V is −2.25 eV and dE/dP is 19.4 meV per GPa.", "The least direct gap changes by +43 meV when squeezed and by −47 meV when stretched, so its dE/d ln V is −2.26 eV and its dE/dP is 19.5 meV per GPa.", "The integral of the spin density's size, which is 0.61 μB per atom, changes by −0.19% when squeezed and by +0.17% when stretched, so d ln m/d ln V is 0.09.", "The remaining notes are on the crystal's structure and ground state.", "The crystal has moments on Cu, which has no U, and in our tests on such compounds the gap in r²SCAN+U was typically a third of HSE06's."]}, "run_times": {"this_property": ["r²SCAN+U relaxation in a fixed cell, 5 runs (24 atoms, 144 k-points, spin-polarised): from 13 s (1 step) to 22 s (3 steps) on 16 vCPUs (AMD EPYC), summing to 86 s.", "r²SCAN+U single point with band energies, 3 runs (24 atoms, 144 k-points, bands at 15 k-points, spin-polarised): 14 to 16 s each on 16 vCPUs (AMD EPYC), summing to 46 s.", "Together these used 35 vCPU-minutes."]}}